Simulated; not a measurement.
{"formula": "Ti3SeCl7", "space_group": "P3", "property": "magnetic ordering temperature, exchange couplings and magnons", "method": {"name": "r²SCAN+U+rVV10 (U = 1.4 eV on Ti) fit to collinear orders' energies, with a classical Monte Carlo", "program": "The DFT code and UppASD 6.0.2", "known_error": "On oxides and fluorides with a U it was mostly too low, and came within a quarter of the measured ordering temperature for 7 of 9 in our first test but only 1 of 11 in a second, where it gave 0.1 to 2 times the measured one, and it was far too high for a ferromagnetic iodide."}, "notes": ["These values belong to the calculated collinear order, which may well not be the real one, and another order would have others.", "The couplings are from the energies of collinear orders, with the relaxed crystal held. 22 runs were made, in cells of up to 44 atoms. The k-meshes have 8 to 16 points.", "The Curie–Weiss temperature is much rougher than an ordering temperature, and can have the wrong sign where couplings compete.", "A coupling's neighbours are the number of such pairs that an atom of its first site has, on average.", "With the same couplings, quantum spins S would have mean-field and Curie–Weiss temperatures (S + 1)/S times as large as these classical ones.", "With a U the couplings and magnons may still be too strong. Classical spins order too low, which can hide that in the temperature.", "The remaining notes are on the crystal's structure and ground state.", "In our tests on five chlorides and bromides, the gap in r²SCAN with a U was up to 1.5 eV too narrow.", "r²SCAN+U+rVV10 can choose the wrong magnetic order, or give one to a crystal that really has none.", "A U can give moments to a compound with one d electron that really has none, as it does the metal SrVO₃, and VO₂, whose ions really pair.", "With a U, an order of the d orbitals can distort a crystal far more than it really does."], "caution": "Some of these results are doubtful; see the notes after them.", "structure": {"cell": {"a": 7.107, "c": 5.954}, "sites": [["Ti", "3d", 0.1595, 0.3195, 0], ["Se", "1a", 0, 0, 0.2667], ["Cl", "1b", "1/3", "2/3", 0.7569], ["Cl", "3d", 0.0112, 0.5022, 0.2188], ["Cl", "3d", 0.3246, 0.1701, 0.7636]], "relaxed_in": "r²SCAN+U+rVV10 (U = 1.4 eV on Ti)", "starting_structure": "a calculated one, made by putting other elements into a structure from the Materials Project or the Crystallography Open Database and relaxing it with the learned potential PET-OMat"}, "values": {"curie_temperature_K": null, "mean_field_temperature_K": null, "curie_weiss_temperature_K": 89, "model_keeps_the_order": true, "magnon_bandwidth_meV": null, "mean_spins_with_what_they_induce_μB": {"Ti": 1.0}, "chief_couplings": [{"pair": "Ti–Ti", "distance_Å": 3.41, "neighbours": 0.667, "J_meV": 11.7}, {"pair": "Ti–Ti", "distance_Å": 3.41, "neighbours": 1.33, "J_meV": 11.5}]}, "ground_state": {"method": "r²SCAN+U+rVV10", "program": "dft", "energy_above_hull_meV_per_atom": 10, "magnetic_order": "ferromagnetic", "kind_of_order_is_decided_in_this_method": false}, "notes_on_the_results": {"notes": ["They are fitted to E = −Σ J e·e over pairs of unit vectors, so a positive J favours parallel spins. There are 7 couplings, out to 6.0 Å, which take in those of longer bonds. Of the couplings, 4 are too small to tell from none, and taken as none. The fit has no separate term for 2 bonds within that reach, the shortest at 5.95 Å, so their couplings are either missing or taken in by others. The fit misses the energies by 0.91 meV per spin, where those energies span 17 meV per spin. So large a misfit could hide weak couplings that matter, so the results are rough.", "All of one atom's couplings add up to: Ti +23.1 meV.", "In the model this order is stable against every small turn, so no spiral, canting or other order lies lower.", "In a classical Monte Carlo (UppASD) it is disordered even at a twenty-fifth of the 89 K of mean field, so no ordering temperature or magnons are given. Its couplings of over a twentieth of the strongest join the spins only into small groups.", "The remaining notes are on the crystal's structure and ground state.", "The crystal's relaxation began in space group P3m1 with 11 atoms in the primitive cell, and didn't keep that symmetry."]}, "run_times": {"this_property": ["r²SCAN+U+rVV10 single point, 22 runs (spin-polarised): from 8 s (22 atoms, 16 k-points) to 60 s (44 atoms, 12 k-points) on 16 vCPUs, summing to 12 min.", "UppASD, classical Heisenberg Monte Carlo temperature scan with the model's ground state and spin waves (6 spins and 6 couplings per cell, supercells of some thousands of spins): 5 s on 16 vCPUs (Intel Xeon).", "Together these used 3.3 vCPU-hours."]}}